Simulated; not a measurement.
{"formula": "ScCu6Ga4", "space_group": "P-6m2", "property": "electric field gradients and quadrupole couplings", "method": {"name": "r²SCAN", "program": "dft", "known_error": "In our tests on 74 crystals, 83 quadrupole couplings of various elements lay typically 10% from the measured ones, and within 25% four times in five, though small ones can be far off."}, "notes": ["The gradients are for atoms at rest. Vzz is the tensor's principal value of largest size. A coupling is the size of eQVzz/h, for the isotope's tabulated quadrupole moment Q (Stone, IAEA, INDC(NDS)-0833, 2021). A site's number counts its element's sites in the structure's order."], "caution": "Some of these results are doubtful; see the notes after them.", "structure": {"cell": {"a": 6.816, "c": 3.887}, "sites": [["Sc", "1a", 0, 0, 0], ["Cu", "3j", 0.5397, 0.4603, 0], ["Cu", "3k", 0.2081, 0.7919, 0.5], ["Ga", "1c", "1/3", "2/3", 0], ["Ga", "3k", 0.8095, 0.1905, 0.5]], "relaxed_in": "r²SCAN", "starting_structure": "a calculated one from the Alexandria database"}, "values": {"sites": {"Sc": {"Vzz_1e21_V_per_m2": -1.19, "asymmetry": 0.0, "isotope": "45Sc", "quadrupole_coupling_size_MHz": 6.31, "highest_NQR_line_MHz": 1.35}, "Cu1": {"Vzz_1e21_V_per_m2": 1.47, "asymmetry": 0.1, "Vzz_axis": "along c", "isotope": "63Cu", "quadrupole_coupling_size_MHz": 7.82, "highest_NQR_line_MHz": 3.92}, "Cu2": {"Vzz_1e21_V_per_m2": -2.61, "asymmetry": 0.3, "Vzz_axis": "at right angles to c", "isotope": "63Cu", "quadrupole_coupling_size_MHz": 13.9, "highest_NQR_line_MHz": 7.04}, "Ga1": {"Vzz_1e21_V_per_m2": -5.0, "asymmetry": 0.0, "isotope": "69Ga", "quadrupole_coupling_size_MHz": 20.7, "highest_NQR_line_MHz": 10.3}, "Ga2": {"Vzz_1e21_V_per_m2": 5.02, "asymmetry": 0.1, "isotope": "69Ga", "quadrupole_coupling_size_MHz": 20.8, "highest_NQR_line_MHz": 10.4}}}, "ground_state": {"method": "r²SCAN", "program": "dft", "energy_above_hull_meV_per_atom": 74, "magnetic_order": "none"}, "notes_on_the_results": {"notes": ["At Cu1, a coarser mesh of k-points changes the gradient by 6%.", "By Löwdin's projections, Cu1's d orbitals hold 9.71 electrons, and dxy + dx²−y² − (dxz + dyz)/2 − dz² is +0.02, with z along the axis of Vzz; Cu2's d orbitals hold 9.71 electrons, and dxy + dx²−y² − (dxz + dyz)/2 − dz² is +0.02, with z along the axis of Vzz. These counts move charge from anions to cations, so they compare only between sites with like neighbours, and to about 0.03 electron. A positive imbalance makes Vzz more positive, but uneven p orbitals, which aren't counted, often outweigh it.", "At Sc, Ga1 and Ga2, a coarser mesh of k-points may change the gradient by up to a quarter, or by 0.04 × 10²¹ V/m² where it is small."]}, "run_times": {"this_property": ["r²SCAN single point with electric field gradients (11 atoms, 1,600 k-points): 20 s on 16 vCPUs (Intel Xeon).", "r²SCAN single point with electric field gradients (11 atoms, 832 k-points): 60 s on 4 vCPUs (Intel Xeon).", "r²SCAN single point (11 atoms, 832 k-points): 81 s on 4 vCPUs (Intel Xeon).", "Together these used 15 vCPU-minutes."]}}